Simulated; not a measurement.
{"formula": "Al2GeO4", "space_group": "Ama2", "property": "spontaneous polarisation and its reversal", "method": {"name": "r²SCAN, by the Berry phase along a path from a relaxed non-polar structure, at 0 K", "program": "The DFT code, with our own scripts for that structure, the path, the branch and the barrier", "known_error": "In our tests on 22 ferroelectric phases, the polarisation at 0 K was typically 28% from the one measured at finite temperature and usually too high, by half or more in all five with barriers under 5 meV per atom. At worst it was 6.6 times the measured one in SrBi₂Ta₂O₉ and 3.5 times in Sn₂P₂S₆, or 1.9 and 2.3 times other published values, which we took up only after seeing those misses. No measurement tests the barrier or the field."}, "notes": ["The polarisation by this route is the change from the reference, a non-polar structure halfway to the reversed crystal, on the one branch that the Berry phase follows over 7 points of a path from there to the crystal, which are interpolated and not relaxed. It is the charge that this route carries, and one that moves other atoms, or turns whole molecules, can give another size or the opposite sign.", "The reference was relaxed with its symmetry held, and is given with its own axes, origin and order of sites.", "The shifts of the crystal's sites run from the reference to the crystal, and are measured from the mean of the O atoms.", "The reference is the top of the path. Another route could be easier.", "The ideal field comes from the path's steepest slope of the energy against the polarisation, with the whole crystal turning over at once. Real crystals switch at far lower fields, by moving the walls between domains, if they don't break down first.", "The search went on to far references, which take a large shear, or a shift of over 1.2 Å for some atom or 0.56 Å as a root mean square.", "The remaining notes are on the crystal's structure and ground state.", "The gap in r²SCAN is typically 20 to 30% too narrow, by our tests."], "caution": "Some of these results are doubtful; see the notes after them.", "values": {"spontaneous_polarisation_μC_per_cm2": null, "switching_barrier_upper_bound_meV_per_atom": 177, "polar_well_depth_upper_bound_meV_per_atom": 169, "ideal_switching_field_upper_bound_MV_per_cm": 72.1, "polarisation_by_this_route_μC_per_cm2": 93.9, "its_components_along_the_axes_μC_per_cm2": {"c": -93.9}, "quanta_between_branches_μC_per_cm2": {"c": 41.3}, "shifts_along_the_polarisation_Å": {"Al": 0.66, "Ge": 0.71, "O1": 0.31, "O2": -0.14, "O3": -0.09}, "reference_band_gap_eV": 4.54, "reference_energy_above_the_crystal_meV_per_atom": 177, "reference_structure": {"space_group": "Cmcm", "cell": {"a": 3.845, "b": 10.095, "c": 9.133}, "sites": [["Al", "8f", 0, 0.1623, 0.0506], ["Ge", "4c", 0, 0.5621, 0.25], ["O", "4a", 0, 0, 0], ["O", "4c", 0, 0.1557, 0.25], ["O", "8f", 0, 0.3084, 0.5655]]}}, "structure": {"cell": {"a": 8.102, "b": 9.571, "c": 4.963}, "sites": [["Al", "8c", 0.0522, 0.1677, 0], ["Ge", "4b", 0.25, 0.0825, 0.4914], ["O", "4a", 0, 0, 0.0708], ["O", "4b", 0.25, 0.1882, 0.1622], ["O", "8c", 0.0763, 0.2042, 0.6511]], "relaxed_in": "r²SCAN", "starting_structure": "a guess, made by putting other elements into another crystal's structure, and relaxing or resizing it with learned potentials"}, "ground_state": {"method": "r²SCAN", "program": "dft", "energy_above_hull_meV_per_atom": 139, "magnetic_order": "none"}, "notes_on_the_results": {"notes": ["The polarisation is given as this route's and not as the crystal's, since another route gives a different one, and might be the easier if the paths were relaxed.", "The path has a gap at every point that was calculated.", "Another reference, in space group C2/c, lies 169 meV per atom above the crystal, so the polar well is at most that deep. Its unrelaxed path's barrier is 297 meV per atom. By that route the polarisation would be 30.1 μC/cm² along +c, since other atoms end in other places, and so more or less charge is carried across the crystal.", "A far one, in space group Cccm, lies 837 meV per atom above the crystal. It gives no polarisation, since it has no gap, or one under 0.15 eV, in r²SCAN (whose gaps are usually too narrow)."]}, "run_times": {"this_property": ["r²SCAN relaxation, 4 runs (14 atoms): from 10 s (72 k-points, 2 steps) to 19 s (48 k-points, 9 steps) on 4 vCPUs (AMD EPYC), summing to 60 s.", "r²SCAN relaxation, 3 runs (14 atoms): from 6 s (48 k-points, 2 steps) to 14 s (245 k-points, 6 steps) on 16 vCPUs (AMD EPYC), summing to 31 s.", "r²SCAN single point (14 atoms, 240 k-points): 20 s on 4 vCPUs (AMD EPYC).", "r²SCAN single point (14 atoms, 196 k-points): 7 s on 16 vCPUs (AMD EPYC).", "r²SCAN single point with band energies, 4 runs (14 atoms): from 8 s (48 k-points, bands at 108 k-points) to 25 s (240 k-points, bands at 668 k-points) on 16 vCPUs (AMD EPYC), summing to 52 s.", "r²SCAN single point with band energies, 4 runs (14 atoms): from 10 s (72 k-points, bands at 29 k-points) to 17 s (240 k-points, bands at 25 k-points) on 4 vCPUs (AMD EPYC), summing to 48 s.", "r²SCAN single point with Berry-phase polarisation, 14 runs (14 atoms): from 29 s (75 k-points) to 42 s (147 k-points) on 4 vCPUs (AMD EPYC), summing to 8.7 min.", "Together these used 67 vCPU-minutes."]}}